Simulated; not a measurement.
{"formula": "Ag2ZnSnS4", "space_group": "I-42m", "property": "point defect", "of": {"defect": "Al on Zn's site"}, "method": {"name": "HSE06 supercell at one k-point, with the atoms held where r²SCAN left them after a search in PBEsol, and corrected for its size", "program": "VASP 6.6.1, with our DFT code for the band gap and the permittivities, and pydefect 0.10.1 for the correction", "known_error": "Twenty donors' levels were 0.13 eV from measured ones on average, but the eight deeper than 0.1 eV were 0.3 off and the worst 1.2."}, "notes": ["Charges from +1 to −1 were calculated, in a supercell of 48 atoms whose images lie 10.6 Å apart. There, at one mean-value k-point, away from Γ, VASP relaxed nine defect structures with PBEsol, and then, with r²SCAN, the best at each charge that the defect held. A relaxation stops, often at its first step in the second functional, once it is predicted to gain under 4 meV more in the first or 8 meV in the second, and that gain is counted. One that runs out of steps may have up to 50 meV left. The size correction (after Kumagai and Oba) uses a static permittivity of 8.8 to 10.3 by axis.", "Only the nearest neighbours are listed, so longer bonds may be left out.", "A shallow level's depth isn't the hybrid's own, since the model takes its mass and permittivity from the study in r²SCAN.", "The remaining notes are on the crystal's structure and ground state.", "A real form can lie above another if it is made at high pressure or temperature. DFT can also misrank two forms, as r²SCAN puts rutile above anatase, and hcp Co above bcc.", "r²SCAN puts Cu's and Ag's filled d levels too high, so such a compound's gap is typically 0.6 to 1.1 eV too narrow, and can close."], "caution": "The crystal's structure or ground state is in some doubt; see the notes after the results.", "values": {"host_band_gap_eV": 1.34, "stable_charges": [1, 0], "transition_levels": [{"charges": "+1/0", "above_valence_band_eV": 1.32, "below_conduction_band_eV": 0.02, "kind": "shallow donor"}]}, "structure": {"cell": {"a": 5.482, "c": 12.202}, "sites": [["Ag", "4d", 0, 0.5, 0.25], ["Zn", "2a", 0, 0, 0], ["Sn", "2b", 0, 0, 0.5], ["S", "8i", 0.2442, 0.2442, 0.1145]], "relaxed_in": "r²SCAN", "starting_structure": "a calculated one from the Materials Project"}, "ground_state": {"method": "r²SCAN", "program": "our DFT code", "energy_above_hull_meV_per_atom": 20, "magnetic_order": "none"}, "notes_on_the_results": {"notes": ["VASP then ran HSE06 on two of the defect's structures and on the perfect cell, with the atoms held. Those are the states that were stable in r²SCAN or might become so, and the hybrid hasn't tested any other charge. The valence-band top is the perfect cell's highest level, moved by r²SCAN's step from its k-point to the true top, and the gap of 1.3 eV is HSE06's by our DFT code. These values leave out spin–orbit coupling, which narrows the ground state's gap by 0.02 eV.", "As the Fermi level rises through the gap, the defect's charge goes from +1 to 0. (+1/0) is shallow: no deeper state of its electron was found, and a hydrogen-like model with a calculated band mass of 0.17 free-electron masses binds it by roughly 0.024 eV. No negative state was found to be stable in the gap.", "Counting from the valence-band top, the study from r²SCAN's energies, in the same gap, has (+1/0) shallow, about 0.024 eV from the conduction-band bottom by a hydrogen-like model.", "At a charge of +1, it has 4 S at 2.28 Å, where Zn had 4 S at 2.35 Å.", "At a charge of −1 the extra electrons spread widely from each of the search's usual starting structures that settled in PBEsol, whose conduction band lies too low. So four distorted starting structures were relaxed again at a k-point where that band lies 0.29 eV higher. The lowest structure that kept those electrons localised was relaxed in r²SCAN at the usual k-point, and kept them there too.", "The remaining notes are on the crystal's structure and ground state.", "The crystal lies 20 meV per atom above another structure of this formula, one from Alexandria in space group I-4."]}, "run_times": {"this_property": ["Our DFT code, HSE06 single point with band energies (8 atoms, 75 k-points, bands at 1 k-point): 33 s on 16 vCPUs (AMD EPYC).", "Our DFT code, r²SCAN single point with band energies (8 atoms, 147 k-points, bands at 4 k-points): 6 s on 4 vCPUs (AMD EPYC).", "Our DFT code, r²SCAN DFPT Γ-point phonons, permittivity and Born charges with their ground state (8 atoms, 200 k-points, 600-point k-mesh for the density and further k-points of its own for the field's response): 5.3 min on 4 vCPUs (Intel Xeon 6975P-C).", "pydefect, finite-size charge corrections, 16 runs: 2 to 4 s each on 4 vCPUs (AMD EPYC), summing to 41 s.", "Its runs, timed or not, include those on the perfect crystal, and the semilocal search for the defect's structures."]}}